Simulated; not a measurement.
{"material": "amorphous SiO₂/largely crystalline HfO₂ with an oxide layer of 50% Cs and 50% Nb", "family": "dipole layers between amorphous silica and largely crystalline hafnia", "design": {"dopant": "Cs", "codopant": "Nb", "share": 50}, "added_cations_1e14_per_cm2": {"Cs": 3.63, "Nb": 3.63}, "method": "Learned potentials made this structure. NEP89 quenched the two films, and PET-MAD relaxed them, and then, with every mass set to 25 u, melted the middle of the stack at 5000 K, held it at 3200 K for 4.5 ps, cooled it to 1400 K in 9 ps and then to 100 K, and relaxed it. r²SCAN at 500 eV (PAW, Γ point, dipole correction) then relaxed it for up to 12 steps, towards 0.12 eV/Å. Atoms tagged 0 stayed where the potentials put them, and those tagged 2 moved as one body. The undoped stacks' and crystalline oxides' values were calculated beforehand in the DFT code, with the same PAW files. A threshold shift is the vacuum step of a blank, which is the same stack with a layer of HfO₂, less this stack's.", "check_against_measurements": "This method missed its check: for six elements, differences between mean shifts were 0.32 V off, where 0.25 was allowed and predicting no change gives 0.44. That supports a large change's direction, and not its size. The other quantities are unchecked. No measured shift was compared for Cs. No measured shift was compared for Nb.", "limits": "There is no silicon channel, gate metal or fixed charge, and the layer was put at the interface by hand. The potentials have no explicit long-range electrostatics. PET-MAD's energies favour large dipoles more than r²SCAN's do, so it probably exaggerates differences between layers. The slab's free faces can set its gap. The melt's height is fixed by an assumed volume for each oxide, which the added thickness mostly repeats.", "note": "This is one small glass. Its step scatters from glass to glass by 0.6 to 1.2 V, depending on the layer, so only the mean of many is a prediction. A state's shares are as the DFT code divides it among the atoms, and another division would give other shares.", "zero_of_the_shifts": "The blank only adds HfO₂ to HfO₂, which should shift nothing, yet its vacuum step lies 0.26 ± 0.05 V from that of the stack with no layer, for an unknown cause. So the zero of these shifts is unsure by about that much, and those from the blank were mostly more negative than the measured ones.", "threshold_shift_of_all_cells_V": {"mean": -1.12, "standard_error": 0.103, "cells": 126, "mean_from_the_stack_with_no_layer": -0.86}, "r2SCAN": {"vacuum_step_hafnia_less_silica_eV": 1.829, "slab_gap_eV": 2.082, "highest_filled_state_shares": {"O": 0.95, "Si": 0.0, "Hf": 0.05, "Nb": 0.0, "Cs": 0.0}, "lowest_empty_state_shares": {"O": 0.63, "Si": 0.31, "Hf": 0.0, "Nb": 0.0, "Cs": 0.06}, "threshold_shift_V": -3.509, "largest_force_left_eV_per_angstrom": 0.049, "dopants": {"Cs": {"effective_coordination_number": 6.08, "oxygen_bond_angstrom": 3.148, "share_of_its_oxygens_on_Si": 0.67, "share_of_its_oxygens_on_Hf": 0.38}, "Nb": {"effective_coordination_number": 4.63, "oxygen_bond_angstrom": 1.91, "share_of_its_oxygens_on_Si": 0.05, "share_of_its_oxygens_on_Hf": 0.95}}, "Si_O_Si_bridges": 45, "oxygens_on_one_Si": 6, "O_O_bonds": 0}, "structure_from_the_learned_potentials": {"cell_angstrom": [10.5, 10.5, 30.0], "elements": "O O Si O O Si O Si Si O O O Si O O O O O O O O O O Si O O O O O Si Si O Si Si O O O O Si O O O O Si Si O Si Si Si O O Si Si O Si O O O Si O O O Si O Si O O Si O O O Si O O Hf O O O Hf O Hf O O O O O O Hf O O Hf O O O O O Hf O Hf O Hf O Hf O Hf Hf O Hf Hf Hf O Hf O O Hf O O Hf O Hf O Hf O O O O O O O O Hf Hf O Hf O O O O Hf O Hf O O O O O O Nb O Cs O Cs Cs O O Nb Nb O Cs O O O O Nb", "tags": "10111001000001111011110001100110010111100010001010000010110100100001101012122121121112211211112112221122221222212121212211221221111211122221121211111111111111111111", "positions_angstrom": [[6.751, 8.122, 11.446], [4.267, 9.809, 8.693], [0.784, 3.585, 10.687], [6.236, 7.153, 16.202], [0.612, 1.932, 11.071], [1.011, 0.326, 6.646], [6.202, 9.382, 6.773], [8.047, 0.602, 11.961], [4.406, 6.244, 7.114], [1.91, 1.123, 5.544], [3.037, 5.492, 7.505], [6.726, 3.792, 5.085], [10.164, 8.204, 6.533], [0.953, 6.824, 10.21], [9.097, 0.657, 13.156], [0.754, 3.963, 17.049], [9.613, 3.993, 10.565], [7.624, 4.59, 7.503], [2.642, 8.555, 9.874], [6.546, 0.102, 12.437], [1.501, 4.353, 11.842], [2.656, 0.681, 10.241], [8.337, 10.475, 7.763], [10.288, 6.881, 9.074], [7.386, 8.302, 8.812], [1.627, 3.867, 9.218], [8.39, 9.982, 10.771], [5.408, 3.419, 7.367], [9.9, 5.67, 8.069], [3.414, 9.435, 16.192], [6.055, 9.062, 12.63], [10.489, 1.35, 7.351], [3.357, 1.663, 6.071], [1.435, 8.24, 10.876], [8.288, 2.269, 6.431], [8.225, 1.478, 15.907], [2.016, 7.997, 12.38], [0.598, 9.654, 10.927], [7.931, 8.466, 10.332], [9.252, 4.658, 5.581], [2.946, 2.609, 7.352], [0.332, 9.541, 5.92], [4.417, 9.08, 12.521], [2.288, 4.052, 7.68], [7.985, 3.82, 6.113], [8.599, 2.178, 9.067], [8.243, 3.147, 10.268], [4.647, 9.438, 7.152], [2.791, 10.005, 9.167], [0.233, 6.815, 5.898], [1.908, 10.267, 7.87], [6.268, 4.406, 8.356], [8.918, 1.454, 7.67], [4.84, 5.424, 5.749], [6.373, 8.65, 15.703], [10.433, 8.205, 8.147], [2.86, 9.018, 14.667], [6.824, 3.975, 9.842], [7.622, 9.087, 7.426], [9.102, 7.314, 10.238], [4.16, 0.255, 6.299], [5.475, 5.844, 8.323], [1.413, 0.568, 11.293], [4.175, 7.852, 6.905], [10.364, 5.351, 6.536], [8.543, 8.26, 6.374], [1.026, 4.237, 6.679], [2.886, 9.216, 13.107], [6.558, 8.522, 14.05], [4.233, 2.712, 5.155], [7.792, 2.146, 11.462], [5.255, 3.833, 5.77], [7.544, 7.526, 20.851], [6.664, 0.696, 24.855], [4.385, 2.448, 20.419], [6.667, 4.195, 24.865], [1.413, 0.694, 24.855], [5.253, 0.484, 21.239], [2.708, 9.436, 24.486], [5.454, 4.581, 17.001], [9.268, 7.634, 19.902], [9.434, 2.443, 23.096], [10.466, 8.943, 18.778], [3.689, 9.5, 19.288], [8.503, 4.88, 16.787], [9.106, 7.695, 24.907], [6.712, 5.942, 22.903], [1.48, 5.838, 20.671], [8.495, 7.33, 17.929], [6.709, 9.445, 22.898], [9.66, 8.647, 16.834], [0.046, 0.817, 21.115], [10.172, 0.138, 17.096], [5.349, 6.589, 18.954], [6.713, 2.452, 22.901], [5.376, 4.133, 21.206], [6.955, 0.803, 17.584], [1.461, 5.94, 22.903], [2.711, 2.439, 24.489], [6.665, 7.697, 24.856], [6.621, 9.427, 20.681], [0.278, 4.19, 21.269], [7.96, 9.442, 24.481], [4.181, 9.438, 23.096], [0.047, 0.693, 23.381], [7.961, 2.441, 24.485], [3.105, 8.109, 17.032], [7.961, 5.942, 24.488], [2.71, 5.937, 24.49], [0.046, 7.692, 23.382], [3.854, 7.689, 24.913], [3.567, 7.513, 18.902], [3.859, 4.188, 24.915], [7.484, 5.248, 19.464], [5.295, 7.69, 23.385], [8.653, 9.666, 20.333], [4.183, 5.94, 23.102], [1.669, 2.002, 17.015], [1.413, 7.689, 24.858], [0.05, 4.193, 23.386], [10.318, 5.874, 19.262], [3.275, 9.599, 21.125], [9.105, 0.69, 24.906], [9.432, 9.444, 23.09], [7.629, 9.448, 16.378], [3.853, 0.684, 24.908], [1.463, 2.449, 22.902], [0.758, 1.797, 18.888], [0.117, 7.378, 21.293], [0.155, 6.853, 16.358], [6.211, 5.95, 20.717], [5.3, 4.192, 23.389], [2.803, 3.85, 20.744], [1.304, 2.518, 20.769], [2.376, 5.948, 18.868], [4.186, 2.442, 23.102], [1.459, 9.44, 22.899], [9.109, 4.191, 24.909], [5.295, 0.69, 23.383], [5.168, 8.004, 21.257], [6.903, 5.879, 17.64], [1.416, 4.192, 24.864], [2.828, 1.115, 20.974], [9.433, 5.942, 23.099], [0.631, 1.775, 15.229], [9.94, 9.266, 14.941], [3.186, 3.001, 16.063], [9.928, 0.32, 19.318], [5.644, 1.686, 16.268], [3.865, 5.71, 11.032], [2.183, 0.152, 12.694], [9.621, 6.279, 13.408], [4.445, 2.021, 13.613], [5.762, 2.184, 18.812], [2.728, 0.302, 16.627], [10.167, 5.375, 17.435], [4.687, 2.922, 17.25], [3.295, 2.516, 18.569], [2.847, 5.785, 15.377], [8.477, 1.314, 18.799], [5.042, 9.564, 15.946], [2.625, 7.656, 20.776], [6.41, 9.845, 18.779], [9.645, 0.685, 15.111]]}, "structure_after_r2SCAN": {"cell_angstrom": [10.5, 10.5, 30.0], "elements": "O O Si O O Si O Si Si O O O Si O O O O O O O O O O Si O O O O O Si Si O Si Si O O O O Si O O O O Si Si O Si Si Si O O Si Si O Si O O O Si O O O Si O Si O O Si O O O Si O O Hf O O O Hf O Hf O O O O O O Hf O O Hf O O O O O Hf O Hf O Hf O Hf O Hf Hf O Hf Hf Hf O Hf O O Hf O O Hf O Hf O Hf O O O O O O O O Hf Hf O Hf O O O O Hf O Hf O O O O O O Nb O Cs O Cs Cs O O Nb Nb O Cs O O O O Nb", "tags": "10111001000001111011110001100110010111100010001010000010110100100001101012122121121112211211112112221122221222212121212211221221111211122221121211111111111111111111", "positions_angstrom": [[6.726, 8.056, 11.385], [4.267, 9.809, 8.693], [0.793, 3.524, 10.686], [6.212, 6.583, 15.947], [0.649, 1.882, 11.075], [1.011, 0.326, 6.646], [6.202, 9.382, 6.773], [8.095, 0.494, 11.95], [4.406, 6.244, 7.114], [1.91, 1.123, 5.544], [3.037, 5.492, 7.505], [6.726, 3.792, 5.085], [10.164, 8.204, 6.533], [0.955, 6.77, 10.184], [9.257, 0.475, 13.011], [0.73, 3.476, 16.902], [9.615, 3.925, 10.591], [7.624, 4.59, 7.503], [2.616, 8.489, 9.775], [6.64, -0.039, 12.511], [1.524, 4.312, 11.816], [2.659, 0.615, 10.279], [8.337, 10.475, 7.763], [10.288, 6.881, 9.074], [7.386, 8.302, 8.812], [1.617, 3.83, 9.2], [8.377, 9.94, 10.695], [5.408, 3.419, 7.367], [9.9, 5.67, 8.069], [3.392, 8.946, 16.211], [6.049, 8.948, 12.615], [10.489, 1.35, 7.351], [3.357, 1.663, 6.071], [1.457, 8.183, 10.842], [8.288, 2.269, 6.431], [8.155, 0.933, 15.758], [2.083, 7.907, 12.301], [0.615, 9.591, 10.9], [7.927, 8.42, 10.328], [9.252, 4.658, 5.581], [2.946, 2.609, 7.352], [0.332, 9.541, 5.92], [4.424, 9.081, 12.437], [2.288, 4.052, 7.68], [7.985, 3.82, 6.113], [8.599, 2.178, 9.067], [8.235, 3.091, 10.304], [4.647, 9.438, 7.152], [2.784, 9.975, 9.174], [0.233, 6.815, 5.898], [1.908, 10.267, 7.87], [6.268, 4.406, 8.356], [8.918, 1.454, 7.67], [4.84, 5.424, 5.749], [6.317, 8.13, 15.629], [10.433, 8.205, 8.147], [2.916, 8.712, 14.609], [6.824, 3.946, 9.837], [7.622, 9.087, 7.426], [9.096, 7.271, 10.212], [4.16, 0.255, 6.299], [5.475, 5.844, 8.323], [1.409, 0.493, 11.346], [4.175, 7.852, 6.905], [10.364, 5.351, 6.536], [8.543, 8.26, 6.374], [1.026, 4.237, 6.679], [2.914, 9.107, 13.099], [6.429, 8.207, 13.964], [4.233, 2.712, 5.155], [7.778, 2.054, 11.459], [5.255, 3.833, 5.77], [7.459, 6.93, 20.659], [6.532, 0.092, 24.657], [4.265, 1.867, 20.258], [6.535, 3.591, 24.667], [1.28, 0.089, 24.658], [5.12, -0.121, 21.043], [2.576, 8.832, 24.289], [5.449, 4.004, 16.721], [9.176, 7.059, 19.707], [9.302, 1.839, 22.898], [10.385, 8.374, 18.576], [3.537, 8.924, 19.112], [8.458, 4.312, 16.554], [8.973, 7.091, 24.71], [6.58, 5.338, 22.706], [1.382, 5.242, 20.491], [8.462, 6.728, 17.701], [6.576, 8.841, 22.7], [9.61, 8.091, 16.632], [-0.068, 0.218, 20.916], [10.142, -0.421, 16.911], [5.302, 5.978, 18.736], [6.581, 1.848, 22.704], [5.265, 3.545, 20.988], [6.829, 0.218, 17.43], [1.328, 5.335, 22.706], [2.578, 1.835, 24.292], [6.532, 7.092, 24.659], [6.516, 8.82, 20.52], [0.132, 3.612, 21.061], [7.828, 8.838, 24.284], [4.048, 8.834, 22.898], [-0.086, 0.089, 23.184], [7.829, 1.837, 24.288], [3.034, 7.552, 16.906], [7.829, 5.338, 24.291], [2.577, 5.333, 24.293], [-0.086, 7.088, 23.185], [3.722, 7.085, 24.716], [3.518, 6.925, 18.802], [3.726, 3.584, 24.718], [7.426, 4.638, 19.243], [5.162, 7.086, 23.188], [8.549, 9.072, 20.115], [4.051, 5.336, 22.905], [1.637, 1.52, 16.915], [1.28, 7.085, 24.661], [-0.083, 3.589, 23.188], [10.25, 5.311, 19.056], [3.127, 9.039, 20.951], [8.973, 0.086, 24.709], [9.3, 8.839, 22.892], [7.6, 8.878, 16.283], [3.721, 0.08, 24.711], [1.331, 1.845, 22.704], [0.642, 1.254, 18.713], [-0.001, 6.787, 21.093], [0.11, 6.331, 16.132], [6.161, 5.334, 20.515], [5.168, 3.588, 23.192], [2.675, 3.263, 20.586], [1.164, 1.951, 20.608], [2.33, 5.37, 18.702], [4.053, 1.838, 22.904], [1.327, 8.836, 22.702], [8.976, 3.586, 24.712], [5.162, 0.086, 23.186], [5.054, 7.387, 21.011], [6.853, 5.301, 17.436], [1.284, 3.588, 24.666], [2.698, 0.543, 20.763], [9.301, 5.338, 22.902], [0.613, 1.313, 15.133], [9.835, 8.782, 14.728], [3.152, 2.476, 15.875], [9.837, -0.263, 19.134], [5.568, 1.146, 16.054], [3.926, 5.666, 11.195], [2.181, 0.044, 12.726], [9.694, 5.926, 13.33], [4.626, 1.991, 13.463], [5.661, 1.586, 18.62], [2.692, -0.201, 16.652], [10.094, 4.858, 17.234], [4.639, 2.374, 17.07], [3.219, 2.033, 18.393], [2.831, 5.276, 15.292], [8.388, 0.712, 18.58], [5.031, 9.038, 16.042], [2.515, 7.068, 20.625], [6.292, 9.268, 18.623], [9.638, 0.207, 15.04]]}, "run_times": ["melt and quench of 2 cells with the learned potential PET-MAD, 64 runs (164 atoms): 2,175 to 7,073 s each on 4 vCPUs (AMD EPYC, Intel Xeon).", "r²SCAN relaxation, 127 runs (164 atoms): 113 to 1,420 s each on 16 vCPUs (AMD EPYC, Intel Xeon).", "HSE06 single point, 4 runs (164 atoms): 481 to 994 s each on 16 vCPUs (AMD EPYC, Intel Xeon)."]}